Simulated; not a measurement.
{"formula": "C22H24O2", "space_group": "P-1", "property": "Bader charges", "method": {"name": "r²SCAN+rVV10, with Bader's analysis of the density", "program": "our DFT code", "known_error": "In our tests on over 100 crystals, our DFT code's and VASP's mean charges of an element differed by 0.01 e in the median, and by about 0.3 e at most, in perchlorates, where our DFT code's match a calculation with all the electrons."}, "notes": ["Sites are numbered by element in the order of the structure's list, and are given only where an element's atoms differ by 0.05 e or more.", "A Bader charge is not an oxidation state: in a salt it's usually smaller, and in an alloy it also counts how the atoms share the space.", "Our own script averages the atoms' charges, and gives any maximum of the density on a bond between two like atoms of a non-metal or metalloid to those atoms.", "The remaining notes are on the crystal's structure and ground state.", "In a crystal of molecules, the gap in r²SCAN+rVV10 was typically 35 to 45% narrower than by G₀W₀ in our tests."], "values": {"mean_charges_e": {"C": 0.07, "H": 0.03, "O": -1.17}, "charges_of_unlike_sites_e": {"C1": -0.04, "C2": -0.03, "C3": -0.03, "C4": 0.1, "C5": -0.03, "C6": -0.01, "C7": -0.05, "C8": -0.03, "C9": -0.04, "C10": 1.01, "C11": -0.05, "H1": 0.04, "H2": 0.0, "H3": 0.0, "H4": 0.06, "H5": -0.01, "H6": 0.04, "H7": 0.08, "H8": 0.0, "H9": 0.0, "H10": 0.02, "H11": 0.11, "H12": 0.01}, "mean_basin_volumes_Å3": {"C": 9.6, "H": 6.6, "O": 17.0}}, "structure": {"cell": {"a": 5.897, "b": 7.956, "c": 9.963, "alpha": 107.98, "beta": 104.49, "gamma": 102.08}, "sites": [["C", "2i", 0.0456, 0.49, 0.293], ["C", "2i", 0.0758, 0.7708, 0.9554], ["C", "2i", 0.162, 0.9682, 0.7663], ["C", "2i", 0.165, 0.6798, 0.8279], ["C", "2i", 0.22, 0.0819, 0.6909], ["C", "2i", 0.2419, 0.8118, 0.753], ["C", "2i", 0.3606, 0.043, 0.5988], ["C", "2i", 0.3788, 0.6148, 0.8926], ["C", "2i", 0.3826, 0.7735, 0.6604], ["C", "2i", 0.4142, 0.1638, 0.5165], ["C", "2i", 0.4424, 0.8867, 0.584], ["H", "2i", 0.0192, 0.4356, 0.6199], ["H", "2i", 0.0319, 0.674, 0.0096], ["H", "2i", 0.0914, 0.1948, 0.0852], ["H", "2i", 0.0498, 1.0013, 0.8354], ["H", "2i", 0.1139, 0.5853, 0.2423], ["H", "2i", 0.199, 0.4492, 0.3459], ["H", "2i", 0.1553, 0.2015, 0.7009], ["H", "2i", 0.2183, 0.8971, 0.0405], ["H", "2i", 0.3165, 0.5221, 0.9463], ["H", "2i", 0.4429, 0.5378, 0.8064], ["H", "2i", 0.4423, 0.6508, 0.6414], ["H", "2i", 0.4664, 0.2679, 0.022], ["O", "2i", 0.3429, 0.3003, 0.531]], "relaxed_in": "r²SCAN+rVV10", "starting_structure": "a measured one from the Crystallography Open Database"}, "ground_state": {"method": "r²SCAN+rVV10", "program": "our DFT code", "energy_above_hull_meV_per_atom": 121, "magnetic_order": "none"}, "notes_on_the_results": {"notes": ["The remaining notes are on the crystal's structure and ground state.", "Its volume ends 6% smaller than in the measured structure from which it began. The calculation leaves out thermal and zero-point expansion."]}, "run_times": {"this_property": ["Our DFT code, r²SCAN+rVV10 single point with Bader charges (48 atoms, 120 k-points): 28 s on 16 vCPUs (AMD EPYC)."]}}